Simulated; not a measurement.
{"formula": "CdGeP2", "space_group": "I-42d", "property": "relaxed structure and ground state", "method": {"name": "rVV10", "program": "VASP 6.6.1", "in_general": "The crystal is relaxed with density functional theory in VASP, a plane-wave PAW code, using rVV10, a nonlocal van der Waals functional, with spin. DFT starts from a learned potential's guess (PET-MAD or PET-OMat) where that lies near the starting structure, and from the starting structure too where the guess goes far. A few collinear magnetic orders are tried wherever a moment survives, and the relaxation keeps the starting symmetry unless such an order lowers it. All this is at 0 K, for perfectly ordered crystals, without zero-point energy, spin–orbit coupling or a Hubbard U. VASP gives the energies, forces and stresses, and our own optimiser moves the atoms and the cell, with the stress corrected for the finite cutoff."}, "values": {"volume_Å3_per_atom": 23.43, "density_g_per_cm3": 4.38, "formation_energy_eV_per_atom": -0.106, "band_gap_eV": 0.39, "least_direct_gap_eV": 0.39, "magnetic_order": "none"}, "structure": {"cell": {"a": 5.832, "c": 11.022}, "sites": [["Cd", "4a", 0, 0, 0], ["Ge", "4b", 0, 0, 0.5], ["P", "8d", 0.2809, 0.25, 0.125]], "relaxed_in": "rVV10", "starting_structure": "a measured one from the Crystallography Open Database", "before_relaxation": {"space_group": "I-42d", "cell": {"a": 5.738, "c": 10.765}, "sites": [["Cd", "4a", 0, 0, 0], ["Ge", "4b", 0, 0, 0.5], ["P", "8d", 0.2839, 0.25, 0.125]]}}, "measured": ["Measured at an unlisted temperature: a = 5.738 Å and c = 10.765 Å (Zeitschrift für Kristallographie 155, 319, 1981; COD 8103559). The relaxed volume is 5.8% larger. In the measured cell, the relaxed fractional coordinates put every atom within 0.02 Å of its measured place."], "notes_on_the_results": {"notes": ["Relaxed CdGeP₂: space group I-42d, 8 atoms in the primitive cell, 23.43 Å³ per atom, 4.38 g/cm³", "Neighbours: Cd has 4 P at 2.59 Å [CdP₄ tetrahedron, angles 106 to 116°]. Ge has 4 P at 2.38 Å [GeP₄ tetrahedron]. P has 2 Ge at 2.38 Å and 2 Cd at 2.59 Å.", "Formation energy: −0.106 eV per atom, from hcp Cd (space group P6_3/mmc), Ge (space group Fd-3m) and black P (space group Cmce; measured enthalpies start from red P or else from white P, which lies higher).", "Magnetism: no moments survive from a start with parallel spins.", "Band gap (rVV10): 0.39 eV, direct, at Γ."]}, "run_times": {"this_calculation": ["VASP, rVV10 single point, 3 runs (8 atoms): from 26 s (32 k-points, spin-polarised, light settings) to 35 s (5×5×5 k-mesh) on 16 vCPUs, summing to 91 s.", "The learned potential PET-OMat, finite-difference Hessian to precondition DFT's relaxation (8 atoms): 9 s on 4 vCPUs (AMD EPYC).", "VASP, rVV10 relaxation (8 atoms, 75 k-points, 3 steps): 71 s on 16 vCPUs (AMD EPYC).", "VASP, rVV10 single point with band energies (8 atoms, 5×5×5 k-mesh, bands at 76 k-points): 76 s on 16 vCPUs (Intel Xeon).", "Together these used 64 vCPU-minutes."]}}